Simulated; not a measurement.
{"material": "amorphous ZnGa₂O₄", "nominal_atomic_percent": {"Ga": 28.57, "O": 57.14, "Zn": 14.29}, "how_its_cells_were_made": "The learned potential PET-MAD-S 1.6 cooled 6 melts of about 98 atoms (starting temperature 2900 to 3300 K) at 63 to 73 K/ps, with its pressure corrected to DFT's, to 45% of their starting temperature, and then to 300 K in a few ps. VASP, in r²SCAN+rVV10 without spin, then relaxed each glass's atoms and volume at 0 K. Springs kept the hot anions from pairing. So fast a quench leaves more disorder than a real glass has, and the composition may really crystallise or unmix.", "cell": "Number 3 of 6. One cell's values scatter about the glass's.", "atoms_in_the_cell": {"Ga": 28, "O": 56, "Zn": 14}, "structure": {"method": "A learned potential's quench, last relaxed in r²SCAN+rVV10 by our DFT code.", "cubic_cell_side_angstrom": 10.547, "positions_angstrom": {"Ga": [[8.64, 5.46, 0.21], [7.77, 0.96, 9.32], [9.08, 7.88, 2.74], [8.32, 3.74, 5.05], [2.84, 5.1, 6.78], [0.22, 9.7, 4.77], [5.79, 5.99, 9.2], [5.09, 4.32, 1.37], [4.92, 3.86, 4.53], [7.51, 2.82, 1.6], [6.13, 1.23, 5.72], [2.47, 9.6, 9.2], [2.35, 4.09, 2.98], [10.26, 2.47, 10.36], [0.06, 9.92, 0.71], [5.12, 1.83, 8.75], [4.87, 1.28, 3.0], [8.2, 9.25, 6.85], [4.36, 8.08, 7.07], [6.63, 6.27, 6.16], [10.19, 1.79, 2.89], [0.5, 5.56, 5.04], [7.38, 3.61, 7.61], [1.37, 8.02, 6.83], [2.63, 4.83, 10.3], [0.56, 7.12, 10.0], [7.34, 10.15, 1.58], [5.41, 9.22, 9.74]], "O": [[7.57, 2.39, 6.18], [1.51, 8.06, 8.66], [7.02, 4.74, 1.48], [6.78, 2.7, 9.07], [9.04, 9.64, 2.1], [7.44, 6.42, 9.79], [9.41, 6.34, 1.7], [6.82, 4.93, 4.84], [1.03, 0.08, 9.58], [6.18, 5.12, 7.61], [5.38, 7.63, 5.56], [4.28, 5.11, 5.67], [0.71, 3.32, 2.79], [3.23, 2.97, 4.13], [4.39, 0.26, 4.88], [9.43, 1.79, 8.87], [1.41, 9.02, 1.53], [5.32, 7.7, 8.59], [6.05, 10.34, 2.84], [2.93, 6.99, 6.62], [10.53, 8.11, 3.85], [6.72, 8.87, 0.41], [7.78, 1.16, 0.65], [1.77, 6.26, 0.54], [1.85, 9.31, 5.58], [9.9, 8.41, 10.44], [4.87, 1.93, 6.93], [0.41, 0.93, 4.29], [7.4, 7.62, 3.46], [1.42, 4.24, 5.95], [4.62, 5.25, 10.37], [9.1, 3.66, 0.66], [3.17, 3.87, 1.34], [9.51, 4.96, 4.29], [7.93, 7.4, 6.86], [3.52, 1.75, 9.5], [0.18, 6.75, 6.39], [4.84, 5.14, 3.07], [3.33, 0.81, 2.14], [2.82, 4.51, 8.47], [8.35, 9.83, 8.59], [8.54, 2.63, 3.22], [3.48, 8.03, 3.11], [5.85, 2.32, 4.22], [9.96, 9.73, 6.46], [1.82, 5.78, 3.65], [9.98, 5.79, 9.4], [1.37, 3.18, 10.18], [3.76, 9.24, 10.43], [8.78, 4.47, 6.85], [10.53, 1.19, 1.18], [1.63, 1.48, 6.98], [3.61, 9.65, 7.68], [5.62, 2.53, 1.61], [6.98, 10.11, 5.77], [6.0, 0.25, 9.03]], "Zn": [[2.11, 2.65, 8.42], [8.14, 8.25, 9.75], [6.81, 5.87, 3.06], [0.02, 0.48, 7.88], [3.35, 0.67, 6.53], [1.6, 7.33, 2.42], [3.33, 9.38, 4.37], [1.61, 2.37, 5.22], [9.91, 4.63, 2.44], [6.32, 9.01, 4.29], [9.33, 6.14, 7.61], [3.91, 6.53, 4.27], [3.27, 9.49, 1.71], [2.74, 1.94, 0.71]]}}, "density": {"method": "The volume that VASP's r²SCAN+rVV10 gave after the learned potential's quench.", "known_error": "It was 4% from the measured density (root mean square) in 45 oxide glasses and dense films.", "g_per_cm3": 5.33}, "thermal_conductivity": {"method": "Calculated by the harmonic theory of Allen and Feldman, in r²SCAN+rVV10 without spin, by our plane-wave PAW DFT code. That relaxed the cell's atoms again at its volume, to 0.003 eV/Å, and found its force constants by perturbation theory, at 500 eV and Γ. They were interpolated to 4×4×4 wavevectors, with the long-ranged forces of the Born charges. A mode's diffusivity sums its couplings to the others by the heat flux, and we gave that sum's delta function a Gaussian's standard deviation of 1 meV, which is four spacings of the lower half of the modes. The modes have Bose–Einstein statistics, and the structure is frozen at every temperature. Anharmonicity, the long free paths of sound waves, any electrons' heat and a film's interfaces are left out.", "known_error": "It usually reads low, and it failed its check on films. For about 55 bulk oxide glasses at room temperature, it gave a median 0.8 of the measured value, and 0.65 to 1.1 for eight in ten. About a quarter of those were measured as diffusivities, which we multiplied by our own heat capacities. For 19 oxide and nitride films the median was 0.8 too, but that range was 0.5 to 1.6, and it predicted the changes between one laboratory's films no better than assuming none. In–Zn and In–Ga–Zn oxides read 0.45 to 0.75, and no oxide of Hf or Zr could be checked. Other temperatures are nearly unchecked, and the cold values can be much lower still, as Si₃N₄'s was at 100 K.", "at_300_k_w_per_m_k": 0.823, "along_x_y_and_z_at_300_k_w_per_m_k": [0.831, 0.822, 0.815], "by_temperature_w_per_m_k": {"100 K": 0.48, "150 K": 0.624, "200 K": 0.716, "250 K": 0.779, "300 K": 0.823, "400 K": 0.877, "500 K": 0.907, "600 K": 0.924}}, "dielectric_response": {"method": "Perturbation theory in r²SCAN+rVV10 by our DFT code, on a shifted 2×2×2 mesh, with the ions' part from the harmonic modes at Γ. One soft mode can dominate that part in a cell.", "known_error": "These weren't themselves checked against measurements. In 356 oxide cells both constants were a median 2% above those of a method in VASP, whose static constant erred by about 25% against measured oxides. That one was 1.6 to 1.8 times too high for five of nine films with much La or Zr, and only 0.4 to 0.6 of the four highest measured constants, those of Nb₂O₅, SrTa₂O₆, LaLuO₃ and a bismuth borate.", "electronic_dielectric_constant": 3.71, "static_dielectric_constant": 11.8, "mean_born_charges_e": {"Ga": 2.91, "O": -1.98, "Zn": 2.11}}, "run_times": ["r²SCAN+rVV10 relaxation, perturbation theory with a field and Allen–Feldman sums in our DFT code (98 atoms): 633 s on 16 vCPUs (AMD EPYC)."]}